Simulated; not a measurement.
{"property": "migration barrier, by several methods", "host": "GeO2", "host_structure": "α-quartz", "defect": "interstitial Al", "charge": 3, "unpaired_electrons": 0, "definition": "The highest point of the lowest path that was found on which the guest can travel without end in at least one direction, counted from the defect's lowest form (a form is a relaxed local minimum), at a fixed charge and spin. As for diffusion in equilibrium, the path needn't pass through that form, though a guest that starts there has to get out of it first. The guest may take a host atom's site while that atom stays beside it (within 3.3 Å for the lowest form, unless the path has a lower one, and about 4.7 Å on the way, or 0.3 Å more in the larger cell). It leaves out the energy to form the defect, and any trapping at others. That path is r²SCAN's, for travel along [0 0 1]. A rough first look in r²SCAN tried the charges +3 and +1. This one was taken as the lowest of those over part of the gap. It needn't be the stable one at a given Fermi level.", "in_every_method": "The structures are r²SCAN's, in fixed supercells on the host's r²SCAN lattice, and the other methods' values are at those. A method shares the doubts of those that it builds on. There is no zero-point, thermal or spin–orbit term, and the two functionals have no added dispersion term. The values are for supercells with no spin polarisation, and a state with opposite moments on two parts of the defect can be lower. A charged cell has a uniform background, and no correction, which would nearly cancel in a barrier.", "check_against_measurements": "The only measured barriers of interstitials in oxides were of H, Li and He in TiO₂, SnO₂ and In₂O₃. The methods agreed far better with each other than with those. The search can miss a lower form or path, which no later method would mend, and a measured barrier can include trapping or be along a harder direction.", "methods": [{"method": "r²SCAN", "program": "dft", "how": "Plane-wave PAW DFT, on the host's r²SCAN lattice, with the supercell fixed and all atoms free. Forms were relaxed from many starts and joined by climbing-image elastic bands, in r²SCAN at 420 eV, in 72 sites with one mean-value k-point. The search then went on from its low forms and hops in 243 sites with the Γ point. In all it took 118 relaxations and 84 bands in r²SCAN. r²SCAN's barrier is from single points on the deciding structures, at 520 eV with one mean-value k-point. Those runs were made earlier, and aren't among the times below.", "known_error": "It missed 5 measured barriers in oxides by 0.42 eV on average (at worst 1.16 too low).", "barrier_eV": 0.4}, {"method": "HSE06", "program": "dft", "how": "r²SCAN's value, plus the change from r²SCAN to HSE06 in self-consistent single points, in 72 sites at 520 eV with one mean-value k-point.", "known_error": "It missed 5 measured barriers in oxides by 0.44 eV on average (at worst 1.17 too low).", "barrier_eV": 0.41}, {"method": "RPA+ on r²SCAN's orbitals", "program": "dft", "how": "r²SCAN's value, plus the change from r²SCAN to exact exchange with random-phase correlation and a local short-range correction, evaluated once on r²SCAN's orbitals. That is for the whole cell of 72 sites at 500 eV, without the cores' correlation, at the one k-point (½, ½, 0).", "known_error": "It missed 5 measured barriers in oxides by 0.47 eV on average (at worst 1.16 too low). Another k-point moved its change by up to 0.24 eV in a test with a small gap, and by 0.03 or less in four others.", "barrier_eV": 0.4, "each_run_with_its_scf": ["12.7 minutes on 32 vCPUs, with 20 GiB", "16.6 minutes on 32 vCPUs, with 20 GiB"]}, {"method": "RPA+ on HSE06's orbitals", "program": "dft", "how": "HSE06's value, plus the change from HSE06 to exact exchange with random-phase correlation and a local short-range correction, evaluated once on HSE06's orbitals. That is for the whole cell of 72 sites at 500 eV, without the cores' correlation, at the one k-point (½, ½, 0).", "known_error": "It missed 5 measured barriers in oxides by 0.47 eV on average (at worst 1.16 too low). Other k-points moved its change by up to 0.05 eV in five hops in Si and Ge.", "barrier_eV": 0.4, "each_run_with_its_scf": ["18.7 minutes on 32 vCPUs, with 24 GiB", "15.6 minutes on 32 vCPUs, with 24 GiB"]}, {"method": "CCSD(T) embedded in RPA+", "program": "dft", "how": "The value in RPA+ on HSE06's orbitals, plus the change when coupled cluster with singles, doubles and perturbative triples replaces it for 60 electrons on and around 1 Al, 5 O and 2 Ge, in the same cell and at the same k-point. It keeps about 8 to 11 virtual natural orbitals for each occupied one, with an MP2 correction for more. The rest of the crystal stays in RPA+.", "known_error": "It missed 5 measured barriers in oxides by 0.46 eV on average (at worst 1.13 too low). A larger region or more virtual orbitals moved it by up to 0.03 eV in five simple closed-shell hops.", "barrier_eV": 0.4, "each_run_with_its_scf_and_rpa": ["41.0 minutes on 32 vCPUs, with 39 GiB", "47.0 minutes on 32 vCPUs, with 39 GiB"]}], "warnings_in_those_runs": {"correlation_precision": "With these settings, the correlated method runs partly below double precision."}, "structures": {"about": "r²SCAN's places in the smaller cell, in Å, of the atoms near the change, at the minimum and then at the saddle, where like atoms are paired by nearness. The saddle needn't lie beside the minimum, so the arrows needn't show a single hop, and an atom's periodic image may be nearer to the guest than the place that is shown. A star marks CCSD(T)'s region.", "unit_cell_ang": [[4.986, 0.0, 0.0], [-2.493, 4.318, 0.0], [0.0, 0.0, 5.677]], "supercell_ang": [[9.973, 0.0, 0.0], [-4.986, 8.637, 0.0], [0.0, 0.0, 11.354]], "atoms": ["Al* 0.00 0.00 0.00 → 0.24 -0.44 0.80", "O* -1.60 -0.58 0.59 → -1.55 -0.69 0.76", "O* 0.30 -1.68 -0.59 → 0.31 -1.80 -0.42", "O* 1.12 0.89 1.11 → 1.28 0.96 1.22", "O* 0.21 1.41 -1.11 → 0.29 1.26 -1.08", "O* 1.18 -1.47 2.37 → 1.19 -1.25 2.25", "Ge* -1.34 -2.32 0.00 → -1.42 -2.34 -0.08", "Ge* 2.33 -0.23 1.99 → 2.58 -0.07 2.03", "Ge 1.36 2.36 0.00 → 1.32 2.29 -0.08", "O -1.86 0.28 -2.37 → -1.91 0.20 -2.34", "Ge -1.36 1.90 -1.99 → -1.24 1.74 -1.90", "O 3.27 -0.52 0.56 → 3.43 -0.49 0.60", "O -1.71 0.28 3.27 → -1.66 0.28 3.28"]}, "run_times": ["r²SCAN single point, in the DFT code, 2 runs (73 atoms): 8 to 9 s each on 16 vCPUs (AMD EPYC).", "HSE06 single point, in the DFT code, 2 runs (73 atoms): 33 to 34 s each on 16 vCPUs (AMD EPYC).", "RPA+ single point on r²SCAN's orbitals, in the DFT code, 2 runs (73 atoms): 763 to 999 s each on 32 vCPUs (AMD EPYC).", "RPA+ single point on HSE06's orbitals, in the DFT code, 2 runs (73 atoms): 936 to 1,125 s each on 32 vCPUs (AMD EPYC).", "CCSD(T) within RPA+ single point on HSE06's orbitals, in the DFT code, 2 runs (73 atoms): 2,461 to 2,825 s each on 32 vCPUs (AMD EPYC)."]}